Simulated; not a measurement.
{"formula": "PbCuInCl6", "space_group": "P-31c", "property": "electric field gradients and quadrupole couplings", "method": {"name": "r²SCAN+rVV10", "program": "dft", "known_error": "In our tests on 74 crystals, 83 quadrupole couplings of various elements lay typically 10% from the measured ones, and within 25% four times in five, though small ones can be far off."}, "notes": ["The gradients are for atoms at rest. Vzz is the tensor's principal value of largest size. A coupling is the size of eQVzz/h, for the isotope's tabulated quadrupole moment Q (Stone, IAEA, INDC(NDS)-0833, 2021).", "Spin–orbit coupling is left out, which can move the gradients at and beside Pb and In. In our tests it moved some heavy elements' by next to nothing, and Bi's in Bi₂Se₃ by over half.", "We haven't compared a gradient at Pb with measurement, so the known error doesn't cover it.", "The remaining notes are on the crystal's structure and ground state.", "r²SCAN binds monovalent Cu in halides too weakly against divalent Cu and the metal, by 0.3 to 0.5 eV for each Cu atom in our tests against measurement. So it makes the real CuCl, CuBr and CuI unstable, and halides with less Cu too stable.", "r²SCAN+rVV10 puts Cu's and Ag's filled d levels too high, so such a compound's gap is typically 1 to 2 eV too narrow, and can close.", "With spin–orbit coupling a gap in r²SCAN+rVV10 is usually too narrow, so it needn't be nearer the real one than the gap without."], "caution": "Some of these results are doubtful; see the notes after them.", "values": {"sites": {"Pb": {"Vzz_1e21_V_per_m2": 0.38, "asymmetry": 0.0}, "Cu": {"Vzz_1e21_V_per_m2": 0.51, "asymmetry": 0.0, "Vzz_axis": "along c", "isotope": "63Cu", "quadrupole_coupling_size_MHz": 2.73, "highest_NQR_line_MHz": 1.37}, "In": {"Vzz_1e21_V_per_m2": 0.67, "asymmetry": 0.0, "isotope": "115In", "quadrupole_coupling_size_MHz": 12.6, "highest_NQR_line_MHz": 2.1}, "Cl": {"Vzz_1e21_V_per_m2": -10.4, "asymmetry": 0.93, "isotope": "35Cl", "quadrupole_coupling_size_MHz": 20.5, "highest_NQR_line_MHz": 11.6}}}, "structure": {"cell": {"a": 6.501, "c": 12.376}, "sites": [["Pb", "2b", 0, 0, 0], ["Cu", "2c", "1/3", "2/3", 0.25], ["In", "2d", "2/3", "1/3", 0.25], ["Cl", "12i", 0.0036, 0.3659, 0.1349]], "relaxed_in": "r²SCAN+rVV10", "starting_structure": "a calculated one from the Alexandria database"}, "ground_state": {"method": "r²SCAN+rVV10", "program": "dft", "energy_above_hull_meV_per_atom": 52, "magnetic_order": "none"}, "notes_on_the_results": {"notes": ["By Löwdin's projections, Cu's d orbitals hold 9.88 electrons, and dxy + dx²−y² − (dxz + dyz)/2 − dz² is +0.01, with z along the axis of Vzz. These counts move charge from anions to cations, so they compare only between sites with like neighbours, and to about 0.03 electron. A positive imbalance makes Vzz more positive, but uneven p orbitals, which aren't counted, often outweigh it.", "Where the asymmetry is near 1, Vzz's sign and axis say little."]}, "run_times": {"this_property": ["r²SCAN+rVV10 single point with electric field gradients (18 atoms, 108 k-points): 17 s on 16 vCPUs (Intel Xeon).", "r²SCAN+rVV10 single point (18 atoms, 108 k-points): 20 s on 16 vCPUs (Intel Xeon).", "Together these used 9.9 vCPU-minutes."]}}